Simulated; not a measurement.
{"formula": "Mn2TiS4", "space_group": "C2/m", "property": "lattice thermal conductivity", "of": {"temperature_K": 600}, "method": {"name": "the phonons' Boltzmann equation with three-phonon, four-phonon and isotope scattering but none by spins, and wave-like tunnelling between branches, on forces from r²SCAN", "program": "The DFT code, phono3py 4.13 and FourPhonon 1.3, with our own scripts for the force constants", "known_error": "In our tests near 300 K, some in PBEsol, crystals that were too anharmonic for this method or had imaginary modes came out at 0.3 to 4 times the measured value."}, "notes": ["The crystal is taken as perfectly ordered, and any mixing of its elements on one kind of site, as in a solid solution, would usually lower the conductivity, and greatly if their masses differ widely.", "The forces are those of the antiferromagnetic state that was calculated, at 0 K. Heat that the spins carry is left out, and so is their scattering of phonons. That scattering would lower the lattice's part, above all where the spins are disordered. In our test at 300 K, MnF₂, MnO and MnTe, and NiO and Fe₂O₃ with a U, came out at 0.7 to 1.4 times their measured conductivities, but Cr₂O₃ at 3.4 times.", "An element's sites are numbered in the order in which the structure lists them.", "Wavevectors q are in the reciprocal axes of the conventional cell.", "The remaining notes are on the crystal's structure and ground state.", "r²SCAN can choose the wrong magnetic order, or give one to a crystal that really has none."], "caution": "Some of these results are doubtful; see the notes after them.", "values": {"conductivity_W_per_m_K": null}, "structure": {"cell": {"a": 12.641, "b": 3.553, "c": 6.261, "beta": 116.52}, "sites": [["Mn", "4i", 0.2742, 0, 0.3056], ["Ti", "2a", 0, 0, 0], ["S", "4i", 0.1132, 0, 0.4263], ["S", "4i", 0.3694, 0, 0.0261]], "relaxed_in": "r²SCAN", "starting_structure": "a calculated one from the Open Quantum Materials Database"}, "ground_state": {"method": "r²SCAN", "program": "dft", "energy_above_hull_meV_per_atom": 64, "magnetic_order": "antiferromagnetic"}, "notes_on_the_results": {"notes": ["The conductivity isn't settled, since at 600 K the calculated widths of its phonons are on average 8.2% of their frequencies, and we trust this perturbation theory only up to 8%. The fitted force constants give no imaginary phonon.", "The solution itself came to 1.40 W/(m K), as a mean over directions. That and the figures below may be far off, and count as no values. In our tests, crystals that were too anharmonic mostly came out at 0.4 to 0.9 times their measured conductivities, but CuI at 4 times. The force constants were fitted to the forces in 206 randomly displaced supercells, without the long-range forces of Born charges, for which the crystal's gap in r²SCAN is too narrow.", "By direction, the solution came to 1.18 W/(m K) along a, 1.75 along b and 1.10 along c, and its principal values are 1.03, 1.43 and 1.75. The lowest lies 25° from c.", "The heat capacity is 2.25 MJ/(m³ K). In displacements as large as classical thermal motion's, the cubic forces are 28% of the harmonic ones. The strongest bonds set that figure, which says little of a loosely held atom. Over all the modes, most of which carry little heat, the phonons' widths are on average 8.2% of their frequencies. Four-phonon collisions make 21% of the scattering of those that carry the heat.", "Half of the heat is carried by phonons below 61 cm⁻¹, and nine tenths below 194, in a spectrum that reaches 370. Half is carried by free paths of over 5.4 nm, in modes that hold 1.1% of the heat capacity. Half is carried by phonons that are faster than 2.9 km/s, and half by those that live longer than 1.8 ps. These medians follow whichever modes still carry the heat, so more scattering can raise them.", "By frequency, in steps of 25 cm⁻¹ from zero, the shares of the heat are 10, 32, 21, 11, 6, 4, 4, 3, 3 and 2%, with 4% above 250. By branch, counted from the lowest at each wavevector, the first 6 carry 17, 32, 24, 3, 4 and 2%, and the other 15 together 18%.", "These are the 8 modes with the largest shares of the heat on this mesh of 1,530 wavevectors, each with its number of equivalent wavevectors, its frequency, speed and lifetime, and their joint share: branch 3 at q = (1/5, 0, 0), ×2, 35 cm⁻¹, 6.0 km/s, 16 ps, 4.1%; branch 2 at q = (1/5, 0, −1/9), ×2, 20 cm⁻¹, 2.9 km/s, 37 ps, 2.4%; branch 2 at q = (1/5, 1/17, 0), ×4, 28 cm⁻¹, 3.4 km/s, 16 ps, 2.3%; branch 3 at q = (0, 0, 1/9), ×2, 39 cm⁻¹, 5.8 km/s, 8.2 ps, 2.2%; branch 2 at q = (0, 1/17, 0), ×2, 17 cm⁻¹, 3.1 km/s, 29 ps, 1.9%; branch 3 at q = (0, 1/17, 0), ×2, 32 cm⁻¹, 5.5 km/s, 8.4 ps, 1.8%; branch 3 at q = (1/5, 1/17, −1/9), ×4, 46 cm⁻¹, 5.0 km/s, 5.7 ps, 1.8%; branch 3 at q = (1/5, 0, −1/9), ×2, 37 cm⁻¹, 5.5 km/s, 7.0 ps, 1.7%. The modes nearest Γ also stand for the longer waves that the mesh misses, so their shares, and those of the lowest frequencies, depend on the mesh. The four-phonon rates are sampled at random, so the lifetime and share of a mode that is scattered mostly that way can be far off.", "It would be 21% higher without four-phonon scattering, the same with one isotope of each element, and 1% lower by relaxation times, which treat every collision as resisting the flow. Tunnelling between modes gives 25% of it, or 0.34 W/(m K), which is left out of the shares of the heat above. Our own correction for the longest sound waves, which phono3py's mesh samples poorly, gives 9% of the conductivity. In grains of 100 nm, whose walls scatter every phonon, it is 1.25 W/(m K), or 89% as much. That includes 0.35 W/(m K) of tunnelling, which was calculated again with the walls' scattering added to the modes' widths. Of the heat in those grains, tunnelling aside, half is carried below 67 cm⁻¹ and nine tenths below 204, and the lowest three branches carry 69%. With tunnelling, the conductivity within such a grain is 1.00 W/(m K) along a, 1.62 along b and 0.95 along c. Tunnelling isn't calculated again for the mean values without four-phonon scattering and with one isotope of each element, but is held at 0.34 W/(m K).", "By the fitted force constants, the lowest optical mode at Γ is 85 cm⁻¹, moving the atoms mostly along b, with 81% of its kinetic energy on Mn and 19% on S (18% on S1); and the lowest mode of the waves that double the cell, at q = (0, 0, 1/2), is 49 cm⁻¹, moving the atoms mostly along b, with 45% of its kinetic energy on S (33% on S2 and 13% on S1), 29% on Ti and 26% on Mn. A mode can be low because its atoms are heavy, so these shares needn't show which atom is held most loosely.", "At 600 K its phonons are strongly damped. Heat then also shifts their frequencies, which is left out, and can change the value by a third or more.", "A separate calculation of its harmonic spectrum, by frozen waves, found no imaginary mode at its own wavevectors.", "The remaining notes are on the crystal's structure and ground state.", "Calculated moments can open a gap as narrow as this crystal's in one that is really a metal, as r²SCAN's do in TaSe₂, though a real gap may also be wider."]}, "run_times": {"this_property": ["Drawing of randomly displaced supercells: 1 s on 4 vCPUs (Intel Xeon).", "r²SCAN single point, 210 runs (spin-polarised): from 22 s (21 atoms, 48 k-points) to 1.9 min (28 atoms, 56 k-points) on 16 vCPUs (Intel Xeon), summing to 2.7 h.", "phono3py and FourPhonon, phonon Boltzmann transport with three-phonon scattering and randomly sampled four-phonon processes, after a fit of force constants to given forces (7 atoms, 1,530 three-phonon q-points): 4.7 min on 16 vCPUs (AMD EPYC).", "Together these used 45 vCPU-hours."]}}